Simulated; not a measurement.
{"formula": "Cs2Mn3I8", "space_group": "C2/m", "property": "magnetic ordering temperature, exchange couplings and magnons", "method": {"name": "r²SCAN+U+rVV10 (U = 1.7 eV on Mn) fit to collinear orders' energies, with a classical Monte Carlo", "program": "The DFT code and UppASD 6.0.2", "known_error": "On oxides and fluorides with a U it was mostly too low, and came within a quarter of the measured ordering temperature for 7 of 9 in our first test but only 1 of 11 in a second, where it gave 0.1 to 2 times the measured one, and it was far too high for a ferromagnetic iodide."}, "notes": ["The couplings are from the energies of collinear orders, with the relaxed crystal held. 15 runs were made, in cells of up to 26 atoms. The k-meshes have 12 to 24 points.", "The Curie–Weiss temperature is much rougher than an ordering temperature, and can have the wrong sign where couplings compete.", "A coupling's neighbours are the number of such pairs that an atom of its first site has, on average.", "With the same couplings, quantum spins S would have mean-field and Curie–Weiss temperatures (S + 1)/S times as large as these classical ones.", "With a U the couplings and magnons may still be too strong. Classical spins order too low, which can hide that in the temperature.", "An element's sites are numbered as they come in the structure.", "The values leave out spin–orbit coupling.", "The remaining notes are on the crystal's structure and ground state.", "In our tests on five chlorides and bromides, the gap in r²SCAN with a U was up to 1.5 eV too narrow.", "With spin–orbit coupling a gap in r²SCAN+U+rVV10 is usually too narrow, so it needn't be nearer the real one than the gap without.", "r²SCAN+U+rVV10 can choose the wrong magnetic order, or give one to a crystal that really has none."], "caution": "Some of these results are doubtful; see the notes after them.", "values": {"neel_temperature_K": 2.7, "mean_field_temperature_K": 10, "curie_weiss_temperature_K": 4.4, "model_keeps_the_order": true, "magnon_bandwidth_meV": 2.2, "fastest_magnon_speed_km_per_s": 0.31, "mean_spins_with_what_they_induce_μB": {"Mn1": 5.0, "Mn2": 5.0}, "chief_couplings": [{"pair": "Mn2–Mn2", "distance_Å": 4.1, "neighbours": 1, "spins": "opposed", "J_meV": -0.67}, {"pair": "Mn2–Mn2", "distance_Å": 4.43, "neighbours": 1, "spins": "parallel", "J_meV": 0.46}, {"pair": "Mn1–Mn2", "distance_Å": 4.33, "neighbours": 4, "spins": "parallel", "J_meV": 0.81}, {"pair": "Mn1–Mn2", "distance_Å": 7.33, "neighbours": 4, "spins": "opposed", "J_meV": -0.11}, {"pair": "Mn1–Mn1", "distance_Å": 7.45, "neighbours": 2, "spins": "parallel", "J_meV": -0.87}]}, "structure": {"cell": {"a": 18.382, "b": 8.534, "c": 7.446, "beta": 106.23}, "sites": [["Cs", "4i", 0.2557, 0, 0.8296], ["Mn", "2a", 0, 0, 0], ["Mn", "4h", 0, 0.2598, 0.5], ["I", "4i", 0.093, 0, 0.3928], ["I", "4i", 0.3998, 0, 0.5625], ["I", "8j", 0.0889, 0.2415, 0.8884]], "relaxed_in": "r²SCAN+U+rVV10 (U = 1.7 eV on Mn)", "starting_structure": "a guess, made by putting other elements into a known structure and scaling its cell"}, "ground_state": {"method": "r²SCAN+U+rVV10", "program": "dft", "energy_above_hull_meV_per_atom": 70, "magnetic_order": "antiferromagnetic"}, "notes_on_the_results": {"notes": ["They are fitted to E = −Σ J e·e over pairs of unit vectors, so a positive J favours parallel spins. There are 7 couplings, out to 9.1 Å, which take in those of longer bonds. Of the couplings, 2 are too small to tell from none, and taken as none. The fit misses the energies by 0.14 meV per spin, where those energies span 2.7 meV per spin. So large a misfit could hide weak couplings that matter, so the results are rough.", "All of one atom's couplings add up to: Mn1 +1.93, Mn2 +2.97 meV. In such a sum each counts as positive where it favours this order. In the model, parallel spins lie 0.75 meV per spin above this order, with the structure held.", "In the model this order is stable against every small turn, so no spiral, canting or other order lies lower.", "In one direction its order has next to no stiffness, since its layers or chains are hardly coupled or since couplings cancel, and a lone layer or chain of such spins never quite orders. So the Monte Carlo's figure is only an estimate: the temperature at which the order spreads across the finite sample that was simulated, or across one of its layers. Whether and where the real crystal orders would depend on its anisotropy and on quantum fluctuations, which are left out.", "The magnons are from linear spin-wave theory without anisotropy. The long waves' speed in the slowest direction couldn't be settled.", "The remaining notes are on the crystal's structure and ground state.", "The ground state's band edges weren't searched for again with spin–orbit coupling, so its gap with that may be too wide."]}, "run_times": {"this_property": ["r²SCAN+U+rVV10 single point, 15 runs (spin-polarised): from 6 s (13 atoms, 24 k-points) to 72 s (26 atoms, 12 k-points) on 16 vCPUs, summing to 5.3 min.", "UppASD, classical Heisenberg Monte Carlo temperature scan with the model's ground state and spin waves (6 spins and 22 couplings per cell, supercells of some thousands of spins): 42 s on 16 vCPUs (Intel Xeon).", "Together these used 97 vCPU-minutes."]}}